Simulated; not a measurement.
{"formula": "Cd2Si2AsP3", "space_group": "C2", "property": "point defect", "of": {"defect": "Cd vacancy"}, "method": {"name": "r²SCAN supercell at one k-point, searched from several starting structures in PBEsol, corrected for its size, and set against HSE06's band edges", "program": "VASP 6.6.1, with our DFT code for the band edges and the permittivity, and pydefect 0.10.1 for the correction", "known_error": "This sort of defect wasn't checked systematically, but donors' levels deeper than 0.1 eV were 0.4 eV from measured ones on average, and anion vacancies' 0.6 eV; formation energies were 0.5 eV off for Schottky and Frenkel pairs, nearly all in halides, and a like calculation of neutral oxygen vacancies was 0.8 eV off."}, "notes": ["Charges from +2 to −2 were calculated, in a supercell of 48 atoms whose images lie 10.5 Å apart. There, at one mean-value k-point, away from Γ, VASP relaxed 29 defect structures with PBEsol, and then, with r²SCAN, the best at each charge that the defect held. A relaxation stops, often at its first step in the second functional, once it is predicted to gain under 4 meV more in the first or 8 meV in the second, and that gain is counted. One that runs out of steps may have up to 50 meV left. The size correction (after Kumagai and Oba) uses a static permittivity of 12.1 to 12.8 by axis.", "At a charge of 0 or above, the vacancy's holes can bond the anions around it in many ways. So further starting structures brought those anions together, or moved one towards the empty site. The most promising new structures, if any, were also relaxed in r²SCAN, and count where it finds them clearly lower. A still lower one isn't ruled out.", "The remaining notes are on the crystal's structure and ground state.", "The gap in r²SCAN is typically 20 to 30% too narrow, by our tests."], "caution": "Some of these results are doubtful; see the notes after them.", "structure": {"cell": {"a": 12.007, "b": 5.73, "c": 5.77, "beta": 118.15}, "sites": [["Cd", "4c", 0.1289, 0, 0.8713], ["Si", "4c", 0.1271, 0.4871, 0.3822], ["As", "2a", 0, 0.7016, 0], ["P", "2b", 0, 0.2861, 0.5], ["P", "4c", 0.2497, 0.2394, 0.2969]], "relaxed_in": "r²SCAN", "starting_structure": "a calculated one from the Open Quantum Materials Database"}, "values": {"host_band_gap_eV": 1.91, "stable_charges": null, "transition_levels": [{"charges": "+2/0", "above_valence_band_eV": null, "below_conduction_band_eV": null}, {"charges": "0/-1", "above_valence_band_eV": null, "below_conduction_band_eV": null}, {"charges": "-1/-2", "above_valence_band_eV": 0.36, "below_conduction_band_eV": 1.54}], "formation_energy_with_fermi_level_at_valence_band_top_eV": {"+2": 2.55, "+1": 3.28, "0": null, "-1": 3.17, "-2": 3.53}, "formation_energy_with_fermi_level_in_mid_gap_eV": 1.62, "growth_for_these_energies": {"favours_the_defect": "most", "chemical_potentials_from_elements_at_0_K_eV": {"Cd": -0.48}, "in_equilibrium_with": ["solid CdSiAs₂ from the Materials Project", "solid SiAs₂ from the Materials Project"]}, "opposite_growth": {"chemical_potentials_from_elements_at_0_K_eV": {"Cd": -0.04}, "in_equilibrium_with": ["elemental Si", "solid CdSiAs₂ from the Materials Project", "solid Cd₃As₂ from the Materials Project"], "adds_to_formation_energy_eV": 0.43}, "unpaired_electrons": {"+2": 0, "0": 0, "-1": 1, "-2": 0}}, "ground_state": {"method": "r²SCAN", "program": "our DFT code", "energy_above_hull_meV_per_atom": 3, "magnetic_order": "none"}, "notes_on_the_results": {"notes": ["Aligned by the mean electrostatic potential, HSE06's valence-band top lies 0.27 eV below r²SCAN's, and its conduction-band bottom 0.10 eV above r²SCAN's, whose gap is 1.53 eV with the supercell's settings. Unless it is said below, a deep level stays put while those edges move, so its depth changes by that edge's shift.", "At a charge of −1 the hole has a wide orbital made of the band's own states, so that hole's energy is counted from the valence-band top, and moves with it from r²SCAN to HSE06.", "At a charge of −2, its 3 nearest P (at first 2.57 Å away) move about 0.2 Å inwards, and its nearest As (at first 2.64 Å away) moves about 0.25 Å inwards. At a charge of −1, with one unpaired electron and 49% of the atoms' spin on two P and one As, its 3 nearest P (at first 2.57 Å away) move about 0.15 Å inwards, and its nearest As (at first 2.64 Å away) moves about 0.25 Å inwards. At a charge of +2, one P atom nearby moves 2.7 Å, into the empty site, and then has 2 P at 2.24 to 2.36 Å and 1 As at 2.46 Å.", "These energies put the crystal 3 meV per atom above its competing phases of other formulas, which is within the functional's error, so it is taken as level with them, which narrows the chemical potentials' range or fixes them.", "The following capture's numbers are only for information, and aren't settled, since a carrier has a wide orbital, which so small a cell confines. At a charge of −1 the defect can capture an electron from the conduction-band bottom, which frees 1.55 eV. The atoms then move, by 1.2 amu^½ Å in mass-weighted distance, and give 0.13 eV to phonons, so the emission peaks at 1.42 eV. Of that relaxation, 0.04 eV is the correction for the cell's size, mostly for the ions' polarisation beyond it. The motion and its forces are only those within the cell. By the forces that set off that motion, the phonons' mean energy is 34 meV, and so the Huang–Rhys factor is 3.8. That makes the band 0.16 eV wide at half its height in the cold, and 0.20 eV at 300 K. The two states' parabolas cross 3.9 eV up, which is the classical barrier to capture without light. Any error in HSE06's gap passes into these energies.", "The closed shell at a charge of 0 came out unstable beside a stable open one, from whose structure it wasn't started. So a lower form or spin of it may have been missed, and its energy and levels aren't settled.", "These numbers aren't settled, and are only for information. The charges that came out stable are +2, −1 and −2. With the Fermi level at the valence-band top, the formation energy came out at 3.16 eV at a charge of 0. Counted from the valence-band top, the runs put the level (+2/−1) at 0.21 eV.", "With the Fermi level less than 0.14 eV below the conduction-band bottom its energy is below zero, so it would form until it had pushed the Fermi level back.", "Its structure at a charge of 0 isn't described here, and may differ by bonds that are broken or made. At a charge of +2 it has in effect become P on Cd's site beside a vacancy of P. No barrier to that change was calculated, so a plain vacancy may persist, with other levels. Only the nearest neighbours are listed, so longer bonds may be left out."]}, "run_times": {"this_property": ["Our DFT code, r²SCAN single point (8 atoms, 60 k-points): 8 s on 4 vCPUs (AMD EPYC).", "Our DFT code, HSE06 single point with band energies (8 atoms, 60 k-points, bands at 5 k-points): 96 s on 16 vCPUs (AMD EPYC).", "Our DFT code, r²SCAN single point with band energies (8 atoms, 5×5×5 k-mesh, bands at 4 k-points): 11 s on 4 vCPUs (AMD EPYC).", "Our DFT code, r²SCAN DFPT Γ-point phonons, permittivity and Born charges with their ground state (8 atoms, 96 k-points, further k-points of its own for the field's response): 45 s on 16 vCPUs (AMD EPYC).", "pydefect, finite-size charge corrections, 26 runs: 2 to 4 s each on 4 vCPUs, summing to 60 s.", "Its runs, timed or not, include those on the perfect crystal, and any on an element, but not those behind its hull of competing phases."]}}